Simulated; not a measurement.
{"material": "Au₂Ga", "family": "compounds of solder joints and wire bonds", "design": {"compound": "Au2Ga", "pad": "Au", "solder": "Ga"}, "formula": "Au2Ga", "started_from": "a measured structure of the plain compound (Pušelj and Schubert, Journal of the Less Common Metals, 1974; Crystallography Open Database 1510410)", "space_group_of_that_start": "Cmc2_1", "method": "r²SCAN, at 0 K, with the cell and atoms relaxed and without spin–orbit coupling", "check_against_measurements": {"summary": "For plain compounds the change of volume passed its check against diffraction, where differences between two missed by 1.6 percentage points (root mean square, 106 crystals), or 2.1 for those of Fe and Co (19). Differences in the heat missed calorimetry's by 11 kJ for each mole of atoms on 44 crystals, and by 9 on 8 of Fe and Co. Young's modulus was compared with measurements on 15, one of them calculated in another structure, while Fe₃Al, tried later, gave no value. The energy above rivals is unchecked.", "properties": {"change of volume": {"bar": "met", "least_change_taken_as_resolved": "2.2 percentage points"}, "heat of reaction": {"bar": "missed, with an error in a change of 11 kJ for each mole of atoms, against a bar of 8 and 27 for predicting no change", "least_change_taken_as_resolved": "11.1 kJ/mol of atoms"}, "Young's modulus": {"bar": "missed, with an error in a ratio of a factor of 1.33, against a bar of 1.22 and 1.58 for predicting no change", "least_change_taken_as_resolved": "34%"}}}, "warnings": "The compound is in the lowest of the ordered structures that were tried, which isn't always the one that is known, and it may form only when hot or under pressure. Most measured compounds of Cu, Ni, Fe and Co give out more heat than is calculated, so a positive heat needn't mean that one doesn't form. The rivals are the elements and a list of binary compounds, calculated in the same way, with no solid solutions or ternary compounds. Phonons aren't tested.", "volume_change_on_forming_from_the_solid_elements_percent": -4.95, "heat_of_formation_kJ_per_mole_of_atoms": -13.17, "energy_above_its_rivals_kJ_per_mole_of_atoms": 0.88, "rivals_lowest_mixture_by_shares_of_the_atoms": {"Au": 0.333, "AuGa": 0.667}, "largest_move_of_an_atom_on_relaxing_angstrom": 0.04, "largest_strain_of_the_cells_shape_percent": 4.6, "passes_the_test_of_stability": true, "test_of_stability": "On relaxing, no atom moves by over 0.6 Å and the cell's shape strains by at most 12%. The crystal also lies at most 5 kJ for each mole of atoms above its rivals, or, if the compound without additives already lies above its own rivals, at most 5 kJ more than that.", "volume_cubic_angstrom_per_atom": 17.193, "density_g_per_cm3": 14.927, "structure_before_relaxing": {"cell_angstrom": [[1.5995, -9.0115, 0.0], [1.5995, 9.0115, 0.0], [0.0, 0.0, 6.999]], "symbols": ["Au", "Au", "Au", "Au", "Au", "Au", "Au", "Au", "Ga", "Ga", "Ga", "Ga"], "fractional_positions": [[0.965, 0.035, 0.0], [0.035, 0.965, 0.5], [0.821, 0.179, 0.406], [0.179, 0.821, 0.906], [0.671, 0.329, 0.548], [0.329, 0.671, 0.048], [0.588, 0.412, 0.18], [0.412, 0.588, 0.68], [0.791, 0.209, 0.771], [0.209, 0.791, 0.271], [0.561, 0.439, 0.807], [0.439, 0.561, 0.307]]}, "structure_after_relaxing": {"cell_angstrom": [[1.685, -8.9105, 0.0], [1.685, 8.9105, 0.0], [0.0, 0.0, 6.8709]], "symbols": ["Au", "Au", "Au", "Au", "Au", "Au", "Au", "Au", "Ga", "Ga", "Ga", "Ga"], "fractional_positions": [[0.96416, 0.03584, 0.00153], [0.03584, 0.96416, 0.50153], [0.82335, 0.17665, 0.4043], [0.17665, 0.82335, 0.9043], [0.67022, 0.32978, 0.54858], [0.32978, 0.67022, 0.04858], [0.58623, 0.41377, 0.17789], [0.41377, 0.58623, 0.67789], [0.79002, 0.20998, 0.77437], [0.20998, 0.79002, 0.27437], [0.55913, 0.44087, 0.80533], [0.44087, 0.55913, 0.30533]]}, "hill_moduli_GPa": {"young": 87.0, "bulk": 122.3, "shear": 31.5}, "elastic_constants_in_the_relaxed_structures_axes_GPa": [[127.4, 98.0, 104.0, 0.0, 0.0, 0.0], [98.0, 179.3, 111.8, 0.0, 0.0, 0.0], [104.0, 111.8, 205.5, -0.0, 0.0, 0.0], [0.0, 0.0, -0.0, 40.1, -0.0, -0.0], [0.0, 0.0, 0.0, -0.0, 38.9, 0.0], [0.0, 0.0, 0.0, -0.0, 0.0, 20.1]], "elasticity": "Voigt order xx, yy, zz, yz, xz, xy, with engineering shears, from stresses under strains of about 1% with the atoms relaxed. The moduli are Hill's means for random grains.", "run_times": ["r²SCAN relaxation of the cell, 2 runs (12 atoms): 95 to 185 s each on 16 vCPUs (AMD EPYC).", "r²SCAN relaxation in a strained cell, 9 runs (12 atoms): 128 to 437 s each on 16 vCPUs (AMD EPYC, Intel Xeon).", "r²SCAN bands in the DFT code (12 atoms): 50 s on 16 vCPUs (Intel Xeon)."]}